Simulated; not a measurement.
{"formula": "RbBaNbS4", "space_group": "P2_1/m", "property": "relaxed structure and formation energy", "method": {"name": "r²SCAN+rVV10", "program": "dft"}, "notes": ["A learned potential took the relaxation's first steps, and DFT finished it. No distortion of lower symmetry was looked for, except any that an order of spins or orbitals brings, so the crystal may be unstable against one.", "The hull is built from a list of measured and predicted phases of these elements, in the same method. Most of those were relaxed by a learned potential and then loosely by DFT, which in a few left the potential's cell as it was.", "In our tests the cohesive energies of 22 transition metals missed by 0.4 eV per atom on average, and a compound carries its elements' errors in proportion.", "A label such as S1 counts that element's sites, in the structure's order.", "The formation energy is relative to bcc Rb, bcc Ba, bcc Nb and orthorhombic S₈.", "The gap in r²SCAN+rVV10 is typically 20 to 30% too narrow, by our tests."], "values": {"formation_energy_eV_per_atom": -1.682, "energy_above_hull_meV_per_atom": 23, "cohesive_energy_eV_per_atom": 4.84, "band_gap_eV": 2.55, "gap_is_direct": false, "least_direct_gap_eV": 2.57, "density_g_per_cm3": 3.43, "volume_Å3_per_atom": 30.69, "magnetic_order": "none", "dimensions_of_bonding": 3, "is_polar": false, "nearest_neighbours_Å": {"Nb–S": 2.27, "Ba–S": 3.16, "Rb–S": 3.38}, "neighbours": {"Rb": "8 S at 3.38 to 3.56 Å", "Ba": "8 S at 3.16 to 3.61 Å [1 more S at 4.17 Å]", "Nb": "4 S (3 at 2.27 and 1 at 2.28 Å) [NbS₄ tetrahedron, angles 104 to 113°]", "S1": "1 Nb at 2.28 Å, 3 Ba (1 at 3.23 and 2 at 3.61 Å) and 1 Rb at 3.48 Å", "S2": "1 Nb at 2.27 Å, 1 Ba at 3.16 Å and 3 Rb (1 at 3.38 and 2 at 3.56 Å)", "S3": "1 Nb at 2.27 Å, 2 Ba at 3.19 and 3.31 Å and 2 Rb at 3.50 and 3.53 Å"}, "shortest_distances_of_other_pairs_Å": {"Ba–Nb": 3.77}, "lowest_mixture_of_other_formulas": [{"formula": "Rb3NbS4", "space_group": "Pnma", "share_of_atoms": 0.381, "formation_energy_eV_per_atom": -1.472, "structure_is_from": "the Materials Project"}, {"formula": "Ba8Nb7S24", "space_group": "P2_1/c", "share_of_atoms": 0.371, "formation_energy_eV_per_atom": -1.746, "structure_is_from": "the Materials Project"}, {"formula": "Ba3Nb2S9", "space_group": "P2_1/c", "share_of_atoms": 0.2, "formation_energy_eV_per_atom": -1.677, "structure_is_by_analogy": true}, {"formula": "BaS", "space_group": "Fm-3m", "share_of_atoms": 0.048, "formation_energy_eV_per_atom": -2.448, "structure_is_from": "the Materials Project"}], "energy_above_that_mixture_meV_per_atom": -20}, "structure": {"cell": {"a": 7.173, "b": 6.92, "c": 9.107, "beta": 108.1}, "sites": [["Rb", "2e", 0.2034, 0.25, 0.4271], ["Ba", "2e", 0.2694, 0.25, 0.9507], ["Nb", "2e", 0.7007, 0.25, 0.7973], ["S", "2e", 0.8776, 0.25, 0.0535], ["S", "2e", 0.9032, 0.25, 0.6486], ["S", "4f", 0.5041, 0.008, 0.2489]], "relaxed_in": "r²SCAN+rVV10", "before_relaxation": {"source": "a calculated one from the Alexandria database", "space_group": "P2_1/m", "cell": {"a": 7.389, "b": 7.036, "c": 9.339, "beta": 106.5}, "sites": [["Rb", "2e", 0.2179, 0.25, 0.4332], ["Ba", "2e", 0.2662, 0.25, 0.9468], ["Nb", "2e", 0.7129, 0.25, 0.808], ["S", "2e", 0.8852, 0.25, 0.0543], ["S", "2e", 0.9096, 0.25, 0.6573], ["S", "4f", 0.4871, 0.0057, 0.2348]]}}, "notes_on_the_results": {"notes": ["Through its 8 S, Ba shares edges with 4 Ba and 4 Nb, and corners with 2 Ba. Through its 4 S, Nb shares edges with 4 Ba. That count leaves out Rb.", "The crystal lies 23 meV per atom above another structure of this formula, one built by analogy with a form of RbBaTaS₄, in space group Pnma. That structure has a formation energy of −1.704 eV per atom and 29.1 Å³ per atom, and is listed with 28 atoms in its primitive cell. On its own mesh of k-points, that structure's gap is 2.4 eV in r²SCAN+rVV10.", "The relaxed crystal is itself among the listed phases, one from Alexandria.", "No moments survive from a start with parallel spins.", "The band gap is indirect, from a point near k = (0.3, 0, 0.11) to Γ. The least direct gap lies at Γ. Here k is in the reciprocal axes of the conventional cell."], "on_the_method": {"known_error": "On compounds with a large volume per atom in our tests, it missed measured formation enthalpies by 0.06 eV per atom and volumes by 1.7% on average. Its competing phases and elements may have used any of our builds. Put on one zero, their energies agreed within 0.13 meV per atom in nine of ten, but about one magnetic run in fifty ended in another state."}}, "run_times": {"relaxation_and_ground_state": ["The learned potential PET-MAD, first guess at the structure, which DFT may not use (14 atoms): 16 s on 4 vCPUs (Intel Xeon).", "r²SCAN+rVV10 single point (14 atoms, 24 k-points, spin-polarised): 10 s on 4 vCPUs (AMD EPYC).", "r²SCAN+rVV10 single point (14 atoms, 96 k-points): 8 s on 16 vCPUs (AMD EPYC).", "r²SCAN+rVV10 relaxation (14 atoms, 24 k-points, 6 steps): 13 s on 16 vCPUs (AMD EPYC).", "r²SCAN+rVV10 single point with band energies, 2 runs (14 atoms, 24 k-points): 7 s (bands at 16 k-points) and 13 s (bands at 74 k-points) on 16 vCPUs (AMD EPYC).", "r²SCAN+rVV10 single point with band energies (14 atoms, 24 k-points, bands at 10 k-points): 9 s on 4 vCPUs (AMD EPYC).", "Together these used 13 vCPU-minutes."]}}